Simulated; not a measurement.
{"material": "amorphous Fe₅₅P₁₉Co₁₈B₈", "nominal_atomic_percent": {"B": 8.0, "Co": 18.0, "Fe": 55.0, "P": 19.0}, "how_its_cells_were_made": "The learned potential PET-OMat-S 1.0 cooled 4 melts of about 100 atoms (starting temperature 2400 to 2800 K) at 67 to 77 K/ps, with its pressure corrected to DFT's, to 45% of their starting temperature, and then to 300 K in a few ps. VASP, in r²SCAN at one k-point, with collinear spin from a ferromagnetic start, then relaxed each glass's atoms and volume at 0 K. So fast a quench leaves more disorder than a real glass has, and the composition may really crystallise or unmix.", "cell": "Number 4 of 4. One cell's values scatter about the glass's.", "atoms_in_the_cell": {"B": 8, "Co": 18, "Fe": 56, "P": 20}, "structure": {"method": "A learned potential's quench, relaxed in r²SCAN by VASP.", "cubic_cell_side_angstrom": 10.411, "positions_angstrom": {"B": [[6.16, 2.09, 9.74], [7.05, 9.83, 7.95], [4.78, 1.26, 9.07], [7.19, 9.44, 4.61], [7.8, 5.43, 0.38], [1.74, 8.81, 10.13], [9.68, 8.85, 2.99], [2.44, 5.64, 1.04]], "Co": [[2.92, 7.36, 4.85], [0.57, 8.35, 1.43], [9.21, 8.51, 5.07], [9.08, 2.39, 2.75], [2.18, 4.38, 2.76], [2.53, 9.91, 1.79], [5.02, 6.95, 7.83], [8.82, 7.23, 0.88], [8.73, 0.04, 3.81], [2.9, 1.97, 2.64], [9.24, 5.86, 9.38], [2.85, 9.86, 5.94], [4.03, 1.28, 7.25], [1.82, 6.73, 2.73], [0.77, 0.12, 0.11], [6.2, 3.96, 0.65], [1.08, 4.25, 9.8], [2.82, 2.23, 9.1]], "Fe": [[2.93, 8.14, 8.43], [5.49, 0.06, 5.48], [1.0, 5.12, 4.91], [0.87, 2.79, 1.31], [4.97, 9.6, 7.99], [0.47, 3.21, 6.35], [4.19, 5.96, 2.68], [0.34, 0.4, 2.57], [8.68, 2.38, 7.03], [9.82, 6.7, 3.32], [8.68, 0.41, 8.97], [9.13, 3.79, 0.5], [4.84, 1.6, 0.95], [1.46, 6.7, 9.71], [8.78, 4.08, 4.75], [5.06, 9.08, 1.53], [1.1, 8.08, 6.53], [4.18, 10.37, 3.48], [7.7, 8.2, 2.96], [8.06, 5.08, 2.39], [5.46, 8.3, 4.13], [0.3, 1.88, 8.84], [6.29, 10.36, 9.9], [8.94, 9.89, 1.3], [1.62, 10.14, 8.29], [2.87, 6.18, 6.92], [0.63, 5.75, 7.57], [8.9, 7.57, 7.4], [0.27, 5.7, 1.19], [6.67, 8.46, 6.39], [2.98, 2.21, 5.15], [3.59, 10.07, 9.96], [6.57, 5.45, 9.11], [7.69, 6.33, 4.97], [6.63, 0.19, 2.64], [10.05, 8.38, 9.52], [1.1, 8.74, 3.95], [0.49, 0.28, 5.73], [7.22, 1.87, 4.87], [3.15, 7.65, 0.74], [7.12, 8.02, 9.03], [6.49, 1.44, 7.65], [6.11, 4.28, 4.17], [3.91, 4.04, 6.57], [6.48, 4.1, 6.68], [3.29, 3.76, 0.56], [7.65, 3.36, 9.03], [5.19, 6.11, 5.43], [6.25, 6.68, 0.93], [8.72, 5.01, 6.99], [8.16, 0.01, 6.32], [7.47, 1.68, 0.73], [4.95, 3.5, 8.87], [5.2, 2.01, 3.61], [4.19, 5.78, 10.01], [0.89, 2.6, 4.0]], "P": [[3.41, 8.23, 2.92], [2.49, 1.42, 0.62], [9.95, 9.6, 7.47], [2.84, 4.56, 8.61], [4.34, 8.28, 6.21], [4.92, 8.0, 9.78], [5.23, 2.38, 5.82], [6.31, 6.36, 3.17], [9.59, 1.51, 0.59], [9.45, 1.78, 4.94], [7.0, 2.83, 2.54], [9.88, 6.47, 5.65], [4.33, 3.67, 2.48], [3.19, 5.17, 4.66], [9.84, 3.88, 8.47], [6.94, 6.35, 7.11], [2.04, 0.47, 4.03], [10.28, 4.31, 2.85], [7.18, 8.76, 0.78], [1.92, 1.65, 7.12]]}}, "density": {"method": "The volume that VASP's r²SCAN gave after the learned potential's quench.", "known_error": "Against 31 measured amorphous metals it was 3% high on average, and its root-mean-square error in a change was 9%.", "g_per_cm3": 7.2}}